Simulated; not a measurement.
{"what": "The least recoil energy that knocks Al off a surface, as in sputtering and in the ion step of plasma atomic layer etching", "surface": "hydroxylated α-Al₂O₃(0001), with 15.3 bridging OH per nm², then modified (OH replaced by F: 14 in the cell, or 10.2 per nm²)", "kick": "It's given to the Al atom, along the outward normal.", "series": "Other records change the material, its ending, the modifier, its coverage, the kicked atoms or the angle.", "method": "Born–Oppenheimer molecular dynamics in plane-wave PAW DFT, with r²SCAN in VASP, a cutoff of 400 eV and no dipole correction. It has Γ alone, Gaussian smearing of 0.08 eV, whose free energy it follows, and the PAW files Al, F, H and O.", "search": "The kicked atoms are given one common velocity, and the rest start still, at 0 K. Velocity Verlet moves them on VASP's forces, with no thermostat and a time step that keeps each move under about 0.1 Å. As bonds stretch, the electrons are solved again from spin-polarised starts, and a lower state is taken. A trial near the threshold then goes back to about where that state became the lower. The energy that it still gains is added to the outward motion of the kicked atoms and their ligands. A trial ends once the leading atom has turned back, or has come clear, with whatever it carries, by 2.5 Å more than the covalent radii's sum and at least 4 Å, or by 0.8 Å less once it's over the whole slab and pulled by under 0.2 eV/Å. One that does neither in 1.6 ps or 700 steps, or that nears the slab's next image, counts as not leaving. One that is clear counts as leaving if it has energy to spare. That is its kinetic energy along the normal, less the binding that remains and the numerical drift of the total energy, of which a hot molecule, or one with atoms that weren't kicked, is charged only its rise's share. The binding comes from the slab and the fragment calculated apart, each neutral and as it stands. Kicks are tried until one that takes it off and one that doesn't lie within 6%. That assumes that a stronger kick never does less, which can fail where the atom runs into others or can take them with it.", "limits": "This is one site and one direction, and counts only the first flight. What leaves is taken to be neutral, and the electrons stay in their lowest state that was found. Their total spin is free to change, which a real flight may be too quick for, and would then cost more. There are no vibrations, which would spread the threshold, and no spin–orbit coupling, which would lower it for a heavy open-shell atom. It isn't the ion energy at which sputtering begins, since an ion passes on only part of its energy, and that has to be turned outwards.", "check_against_measurements": "Three thresholds in r²SCAN were checked against electron-beam damage. A threshold's largest part is the energy to free an atom, which was checked by 24 elements' cohesive energies, without zero-point or spin–orbit terms. In r²SCAN those are a mean of 0.36 eV (6%) off, and the differences between elements 0.51 eV (25%), of which 94% have the right sign. The three thresholds meet the marks that were set beforehand, and those differences miss theirs, of 20%. Neither check has a surface of this sort, so it's unchecked.", "slab": "Al₄₉F₁₄H₇O₇₀, over 137 Å². The slab was cut from the bulk crystal, with 4 Al–O₃–Al layers, of which the lowest is held. Each outer Al was replaced by three H. Its back is bare and relaxed. The modified layer is the lowest, in r²SCAN+rVV10 in our DFT code, of those that learned potentials proposed after 60,082 trial structures. A plasma leaves a layer that is less ordered, and often thicker. Its lattice is r²SCAN+rVV10's, from our DFT code. Its free atoms were relaxed in r²SCAN in VASP, to a largest force of 0.02 eV/Å.", "threshold_in_r²SCAN": {"no_threshold": "The search was stopped unfinished, for want of computing time. A kick of 8.732 eV took the Al off, as AlF₂(OH). The threshold may be much lower."}, "the_kicked_atoms": {"about": "In r²SCAN, before the kick. Bonds are judged by distance, up to 1.25 times the covalent radii's sum, but none is counted between a compound's cations, and only one for an H on a non-metal. Bader's charges scatter by about 0.1 e between like atoms.", "kicked_mass_Da": 27.0, "depth_of_the_Al_under_the_highest_atom_Å": 1.26, "bonds_to_the_rest_Å": {"Al–O": [1.78, 1.91, 1.93, 1.93], "Al–F": [1.77, 1.78]}, "in_the_way": "Going straight, a kicked Al would pass 1.54 Å from O 46. They're 1.78 Å apart at rest, and their covalent radii sum to 1.87. That atom is carried off too.", "Bader_charges_e": {"the_kicked_Al": 2.52, "mean_of_the_atoms_that_hold_it": {"F": -0.87, "O": -1.62}}, "the_slab's_gap_on_these_k_points_eV": 5.66}, "frozen_removal_energy": {"about": "The energy to take the kicked atoms far away with every atom frozen, theirs and the slab's, as single points on the r²SCAN structure. The slab and the free atoms are each neutral, and each the lowest that a few starting spins led to. The other methods start from r²SCAN's electronic states, and only rVV10 has long-range dispersion. Nothing relaxes, so it's more than a desorption energy.", "eV": {"r²SCAN": 17.99, "r²SCAN+rVV10": 18.16, "PBEsol": 17.47, "RPBE": 15.77, "HSE06": 18.37}, "the_methods": "agree that it costs energy", "spread_eV": 2.6, "spread_%_of_r²SCAN's": 14.5, "moments_in_r²SCAN_μB": {"free Al": 1, "the slab that is left": 3.0}}, "trials_in_r²SCAN": [{"kick_eV": 8.732, "outcome": "AlF₂(OH) leaves", "after_fs": 188, "steps_calculated": 130, "highest_rise_Å": 4.53, "binding_that_remains_eV": 0.02, "spare_eV": 1.0, "drift_of_the_total_energy_%_of_the_kick": 5.2}, {"kick_eV": 12.04, "outcome": "AlF₂(OH) leaves", "after_fs": 128, "steps_calculated": 89, "highest_rise_Å": 3.59, "kinetic_energy_along_the_normal_eV": 2.49, "binding_that_remains_eV": 0.25, "spare_eV": 2.1, "drift_of_the_total_energy_%_of_the_kick": 2.7}, {"kick_eV": 16.6, "outcome": "AlF₂(OH) leaves", "after_fs": 120, "steps_calculated": 89, "highest_rise_Å": 3.77, "kinetic_energy_along_the_normal_eV": 2.78, "binding_that_remains_eV": 0.07, "spare_eV": 2.69, "gained_by_changes_of_spin_state_eV": 0.03, "drift_of_the_total_energy_%_of_the_kick": 0.4}, {"kick_eV": 20.57, "outcome": "AlF₂(OH) leaves", "after_fs": 130, "steps_calculated": 152, "highest_rise_Å": 3.96, "kinetic_energy_along_the_normal_eV": 2.86, "binding_that_remains_eV": 0.32, "spare_eV": 2.5, "gained_by_changes_of_spin_state_eV": 0.07, "drift_of_the_total_energy_%_of_the_kick": 0.8}, {"kick_eV": 22.9, "outcome": "AlFO(FH) leaves", "after_fs": 272, "steps_calculated": 316, "highest_rise_Å": 9.41, "kinetic_energy_along_the_normal_eV": 1.22, "binding_that_remains_eV": -0.05, "spare_eV": 1.09, "gained_by_changes_of_spin_state_eV": 0.07, "drift_of_the_total_energy_%_of_the_kick": 2.4}, {"kick_eV": 24.16, "outcome": "Al leaves", "after_fs": 115, "steps_calculated": 114, "highest_rise_Å": 7.51, "kinetic_energy_along_the_normal_eV": 2.12, "binding_that_remains_eV": 1.96, "spare_eV": 0.02, "gained_by_changes_of_spin_state_eV": 0.03, "drift_of_the_total_energy_%_of_the_kick": 0.6}, {"kick_eV": 25.49, "outcome": "Al leaves", "after_fs": 73, "steps_calculated": 76, "highest_rise_Å": 6.2, "kinetic_energy_along_the_normal_eV": 4.86, "binding_that_remains_eV": 2.38, "spare_eV": 2.4, "gained_by_changes_of_spin_state_eV": 0.04, "drift_of_the_total_energy_%_of_the_kick": 0.3}], "the_slowest_flight_that_left": {"about": "In r²SCAN, after the kick of 8.732 eV. The rise, the kinetic energy and the pull are along the normal, for the centre of mass of the kicked atoms with any ligands that hung on them, less any that have broken away. Their moment is that within the PAW spheres, which hold only part of it.", "columns": ["fs", "rise_Å", "kinetic_energy_eV", "the_cell's_potential_energy_eV", "pull_back_eV_per_Å", "moment_μB"], "rows": [[7.15, 0.53, 6.3, 2.24, 6.78, 0.0], [15.88, 1.04, 3.63, 3.47, 3.88, 0.0], [26.38, 1.5, 1.85, 5.2, 4.13, 0.0], [51.88, 2.02, 0.27, 5.95, -1.42, 0.0], [93.88, 2.52, 0.24, 4.88, -1.11, 0.0], [126.88, 3.0, 1.01, 6.41, -3.37, 0.0], [141.88, 3.5, 1.9, 5.33, -0.19, 0.0], [156.88, 4.05, 1.77, 6.1, 0.81, 0.0], [175.69, 4.51, 0.09, 6.64, 4.91, 0.0]], "hardest_pull_eV_per_Å": 6.78, "at_a_rise_of_Å": 0.53, "as_AlF₂(OH)_comes_clear": {"angle_from_the_normal_deg": 8, "kinetic_energy_of_its_sideways_motion_eV": 0.02, "kinetic_energy_of_its_rotation_and_vibration_eV": 1.48, "kinetic_energy_of_the_slab_eV": 0.72, "largest_move_of_an_atom_of_the_slab_Å": 1.23}}, "tests_of_the_method": {"The frozen removal energy in r²SCAN on a shifted 2×2 mesh": {"eV": 18.0, "difference_eV": 0.01, "difference_%": 0.0}}, "structure": {"about": "In Å, with atoms counted from 0.", "cell": [[12.576, 0.0, 0.0], [-6.288, 10.891, 0.0], [0.0, 0.0, 21.0]], "symbols": ["Al", "Al", "Al", "Al", "Al", "Al", "Al", "O", "O", "O", "O", "O", "O", "O", "O", "O", "O", "O", "O", "O", "O", "O", "O", "O", "O", "O", "O", "O", "Al", "Al", "Al", "Al", "Al", "Al", "Al", "Al", "O", "O", "O", "Al", "Al", "O", "O", "O", "Al", "Al", "O", "F", "F", "H", "Al", "O", "O", "O", "Al", "Al", "O", "O", "O", "Al", "Al", "O", "H", "Al", "O", "O", "O", "Al", "Al", "O", "O", "O", "Al", "Al", "O", "F", "H", "Al", "O", "O", "O", "Al", "Al", "O", "O", "O", "Al", "Al", "O", "F", "H", "Al", "O", "O", "O", "Al", "Al", "O", "O", "O", "Al", "Al", "O", "H", "Al", "O", "O", "O", "Al", "Al", "O", "O", "O", "Al", "Al", "O", "F", "F", "H", "Al", "O", "O", "O", "Al", "Al", "O", "O", "O", "Al", "Al", "O", "F", "H", "F", "F", "F", "F", "F", "F", "F"], "positions": [[0.001, 0.0, 2.0], [-0.897, 4.668, 2.0], [-1.796, 9.335, 2.0], [3.594, 3.112, 2.0], [2.696, 7.78, 2.0], [8.085, 1.556, 2.0], [7.187, 6.224, 2.0], [-3.37, 9.925, 2.137], [2.019, 3.702, 2.137], [1.121, 8.369, 2.137], [6.511, 2.146, 2.137], [5.612, 6.814, 2.137], [11.002, 0.59, 2.137], [-2.472, 5.258, 2.137], [3.871, 1.453, 2.137], [2.972, 6.121, 2.137], [2.074, 10.788, 2.137], [7.464, 4.565, 2.137], [6.565, 9.233, 2.137], [-0.621, 3.009, 2.137], [-1.519, 7.677, 2.137], [1.299, 1.069, 2.137], [0.401, 5.737, 2.137], [-0.498, 10.404, 2.137], [4.892, 4.181, 2.137], [3.994, 8.848, 2.137], [9.383, 2.625, 2.137], [-4.091, 7.293, 2.137], [0.899, 2.594, 3.002], [0.001, 7.261, 3.002], [5.39, 1.038, 3.002], [4.492, 5.705, 3.002], [3.594, 10.373, 3.002], [8.984, 4.149, 3.002], [-4.49, 8.817, 3.002], [2.695, 0.519, 3.274], [0.615, 4.044, 4.278], [-0.216, 1.622, 4.282], [2.297, 2.115, 4.278], [-6.286, 10.89, 5.146], [0.895, 2.593, 5.612], [-0.623, 3.234, 6.466], [1.117, 0.962, 6.465], [2.196, 3.592, 6.468], [2.703, 0.515, 7.386], [12.559, 0.017, 7.706], [12.08, 1.483, 8.597], [14.068, -0.365, 8.54], [11.482, -1.137, 8.529], [12.734, 2.083, 8.971], [1.797, 5.187, 3.275], [-0.284, 8.711, 4.278], [-1.114, 6.29, 4.282], [1.399, 6.782, 4.278], [-7.184, 15.557, 5.146], [-0.002, 7.26, 5.612], [-1.522, 7.901, 6.466], [0.219, 5.629, 6.465], [1.298, 8.259, 6.468], [1.805, 5.183, 7.386], [11.66, 4.684, 7.706], [11.181, 6.15, 8.597], [11.836, 6.751, 8.97], [0.899, 9.854, 3.275], [-1.182, 13.379, 4.278], [-2.013, 10.957, 4.282], [0.501, 11.45, 4.278], [-8.083, 20.225, 5.146], [-0.901, 11.927, 5.612], [-2.42, 12.569, 6.466], [-0.68, 10.297, 6.465], [0.4, 12.927, 6.468], [0.907, 9.85, 7.386], [10.762, 9.351, 7.706], [10.283, 10.818, 8.597], [9.686, 8.197, 8.529], [10.938, 11.419, 8.971], [6.288, 3.631, 3.275], [4.208, 7.155, 4.278], [3.377, 4.734, 4.282], [5.89, 5.226, 4.278], [-2.693, 14.001, 5.146], [4.489, 5.704, 5.612], [2.97, 6.345, 6.466], [4.71, 4.073, 6.465], [5.789, 6.703, 6.468], [6.297, 3.627, 7.386], [16.152, 3.128, 7.706], [15.673, 4.594, 8.597], [17.662, 2.746, 8.54], [16.327, 5.195, 8.97], [5.39, 8.298, 3.274], [3.309, 11.823, 4.278], [2.479, 9.401, 4.282], [4.992, 9.894, 4.278], [-3.591, 18.669, 5.146], [3.591, 10.371, 5.612], [2.072, 11.013, 6.466], [3.812, 8.741, 6.465], [4.891, 11.371, 6.468], [5.398, 8.294, 7.386], [15.253, 7.796, 7.706], [14.774, 9.262, 8.597], [15.429, 9.863, 8.971], [10.779, 2.075, 3.274], [8.699, 5.6, 4.278], [7.868, 3.178, 4.282], [10.382, 3.671, 4.278], [1.799, 12.445, 5.145], [8.98, 4.148, 5.612], [7.461, 4.79, 6.466], [9.201, 2.518, 6.465], [10.281, 5.147, 6.468], [10.788, 2.071, 7.386], [20.643, 1.572, 7.706], [20.164, 3.038, 8.597], [22.153, 1.191, 8.54], [19.567, 0.418, 8.529], [20.819, 3.639, 8.971], [9.882, 6.743, 3.275], [7.801, 10.267, 4.278], [6.97, 7.845, 4.282], [9.483, 8.338, 4.278], [0.9, 17.113, 5.145], [8.082, 8.816, 5.612], [6.563, 9.457, 6.466], [8.303, 7.185, 6.465], [9.383, 9.815, 6.468], [9.89, 6.739, 7.386], [19.745, 6.24, 7.706], [19.266, 7.706, 8.597], [18.668, 5.086, 8.53], [19.92, 8.307, 8.97], [2.499, 1.974, 8.53], [-0.304, 8.97, 8.54], [8.679, 5.859, 8.54], [0.594, 4.302, 8.54], [14.177, 6.642, 8.529], [4.187, 7.414, 8.541], [10.584, 3.53, 8.529]], "held_atoms": [0, 1, 2, 3, 4, 5, 6, 7, 8, 9, 10, 11, 12, 13, 14, 15, 16, 17, 18, 19, 20, 21, 22, 23, 24, 25, 26, 27, 28, 29, 30, 31, 32, 33, 34], "kicked_atoms": [45], "direction_of_the_kick": [0, 0, 1], "moves_of_over_0.2_Å_by_the_end_of_the_trial_at_8.732_eV": {"Al 44": [-0.11, 0.04, -0.2], "Al 45": [-0.22, 0.22, 4.5], "O 46": [1.15, 0.0, 3.01], "F 47": [-1.06, -0.84, 3.35], "F 48": [-0.75, 1.26, 3.71], "H 49": [0.41, 0.21, 3.15], "O 61": [-0.03, -0.22, 0.06], "H 62": [-0.24, -0.26, 0.33], "O 74": [-0.63, -0.2, 0.05], "H 76": [-1.1, -0.29, 0.46], "H 103": [-0.32, -0.05, 0.3], "Al 113": [0.04, -0.08, -0.24], "H 132": [-0.08, 0.2, -0.02], "F 134": [-0.17, 0.22, 0.14], "F 138": [0.1, 0.34, 0.01], "F 139": [0.48, -0.42, 0.06]}}, "run_times": ["r²SCAN relaxation in VASP (140 atoms): 769 s on 32 vCPUs (Intel Xeon).", "single point in VASP (r²SCAN), 11 runs (135 to 140 atoms): 107 to 2,988 s each on 32 vCPUs (AMD EPYC, Intel Xeon).", "single points of a free atom or molecule in VASP, in several spin states (r²SCAN), 6 runs (1 to 5 atoms): 30 to 80 s each on 16 vCPUs (AMD EPYC, Intel Xeon).", "a leg of a r²SCAN trajectory in VASP, 33 runs (140 atoms): 490 to 5,394 s each on 32 vCPUs (AMD EPYC, Intel Xeon).", "single points in VASP (r²SCAN, r²SCAN+rVV10, PBEsol, RPBE), 2 runs (139 to 140 atoms): 276 to 417 s each on 32 vCPUs (AMD EPYC, Intel Xeon).", "single points of a free atom or molecule in VASP, in several spin states (r²SCAN, r²SCAN+rVV10, PBEsol, RPBE) (1 atoms): 40 s on 16 vCPUs (AMD EPYC).", "r²SCAN single point in VASP, with Bader's charges by critic2 (140 atoms): 132 s on 32 vCPUs (Intel Xeon).", "single points in VASP (r²SCAN, HSE06), 2 runs (139 to 140 atoms): 767 to 1,314 s each on 32 vCPUs (AMD EPYC, Intel Xeon).", "single points of a free atom or molecule in VASP, in several spin states (r²SCAN, HSE06) (1 atoms): 40 s on 16 vCPUs (AMD EPYC)."]}